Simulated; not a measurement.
{"material": "amorphous SiO₂/largely crystalline HfO₂ with an oxide layer of 75% Al and 25% P", "family": "dipole layers between amorphous silica and largely crystalline hafnia", "design": {"dopant": "Al", "codopant": "P", "share": 25}, "added_cations_1e14_per_cm2": {"Al": 5.44, "P": 1.81}, "method": "Learned potentials made this structure. NEP89 quenched the two films, and PET-MAD relaxed them, and then, with every mass set to 25 u, melted the middle of the stack at 5000 K, held it at 3200 K for 4.5 ps, cooled it to 1400 K in 9 ps and then to 100 K, and relaxed it. r²SCAN at 500 eV (PAW, Γ point, dipole correction) then relaxed it for up to 12 steps, towards 0.12 eV/Å. Atoms tagged 0 stayed where the potentials put them, and those tagged 2 moved as one body. The undoped stacks' and crystalline oxides' values were calculated beforehand in the DFT code, with the same PAW files. A threshold shift is the vacuum step of a blank, which is the same stack with a layer of HfO₂, less this stack's. In trials with P alone, no chain of bonds joined the silica to the hafnia in 3 of 16 cells. The shift of such a cell is that of two separate faces with the oxide between them, and not of a bonded gate stack.", "check_against_measurements": "This method missed its check: for six elements, differences between mean shifts were 0.32 V off, where 0.25 was allowed and predicting no change gives 0.44. That supports a large change's direction, and not its size. The other quantities are unchecked. Measured with Al alone, in other stacks: +40 mV for each 10¹⁴/cm² (Suarez-Segovia et al., IEEE Electron Device Letters), and +0.12 V for 0.56 nm of its oxide (Zheng et al., IEEE Transactions on Electron Devices, 2022). No measured shift was compared for P.", "limits": "There is no silicon channel, gate metal or fixed charge, and the layer was put at the interface by hand. The potentials have no explicit long-range electrostatics. PET-MAD's energies favour large dipoles more than r²SCAN's do, so it probably exaggerates differences between layers. The slab's free faces can set its gap. The melt's height is fixed by an assumed volume for each oxide, which the added thickness mostly repeats.", "note": "This is one small glass. Its step scatters from glass to glass by 0.6 to 1.2 V, depending on the layer, so only the mean of many is a prediction. A state's shares are as the DFT code divides it among the atoms, and another division would give other shares.", "zero_of_the_shifts": "The blank only adds HfO₂ to HfO₂, which should shift nothing, yet its vacuum step lies 0.26 ± 0.05 V from that of the stack with no layer, for an unknown cause. So the zero of these shifts is unsure by about that much, and those from the blank were mostly more negative than the measured ones.", "threshold_shift_of_all_cells_V": {"mean": 0.041, "standard_error": 0.094, "cells": 127, "mean_from_the_stack_with_no_layer": 0.302}, "r2SCAN": {"vacuum_step_hafnia_less_silica_eV": -1.793, "slab_gap_eV": 3.756, "highest_filled_state_shares": {"O": 0.94, "Si": 0.01, "Hf": 0.01, "P": 0.0, "Al": 0.04}, "lowest_empty_state_shares": {"O": 0.39, "Si": 0.0, "Hf": 0.61, "P": 0.0, "Al": 0.0}, "threshold_shift_V": 0.167, "largest_force_left_eV_per_angstrom": 0.105, "dopants": {"Al": {"effective_coordination_number": 4.05, "oxygen_bond_angstrom": 1.788, "share_of_its_oxygens_on_Si": 0.33, "share_of_its_oxygens_on_Hf": 0.57}, "P": {"effective_coordination_number": 3.98, "oxygen_bond_angstrom": 1.538, "share_of_its_oxygens_on_Si": 0.12, "share_of_its_oxygens_on_Hf": 0.62}}, "Si_O_Si_bridges": 42, "oxygens_on_one_Si": 12, "O_O_bonds": 0}, "structure_from_the_learned_potentials": {"cell_angstrom": [10.5, 10.5, 29.0], "elements": "O Si O O O O O O O O O O O Si Si Si O O Si Si O O O O Si Si O Si Si O Si O Si O O O O Si O Si Si O O O Si O O O O O Si O O O O O O O Si O Si O Si O O Si Si Si Si O O O O Hf O O O Hf O O O Hf O O Hf O O Hf Hf O O Hf O O O O Hf O O O O Hf Hf O Hf O Hf Hf O Hf O O O Hf O O Hf O O Hf O O O Hf Hf O Hf O O O O Hf Hf O O Hf O O O O O Hf O O P Al O Al O O O O Al O Al O O O O O P O Al O Al O", "tags": "1001100011101111001100100000111001101100011111010110100111100001110011001211212221112211222111111221212222212112122211212211211122122112211122211111111111111111111111", "positions_angstrom": [[7.512, 9.685, 11.069], [8.002, 7.991, 6.097], [7.133, 3.147, 7.468], [7.815, 6.561, 9.728], [2.386, 6.015, 11.216], [8.863, 3.274, 5.56], [6.727, 7.056, 5.71], [1.797, 2.548, 8.547], [5.165, 7.413, 15.293], [5.904, 4.849, 14.48], [4.252, 5.511, 16.477], [3.029, 1.208, 6.633], [8.921, 7.715, 12.262], [6.117, 9.993, 11.803], [9.688, 3.336, 11.718], [5.739, 5.93, 15.687], [7.755, 9.486, 5.435], [6.931, 1.698, 5.211], [5.643, 4.895, 12.87], [2.72, 0.509, 13.878], [6.109, 5.636, 7.843], [7.339, 0.576, 7.571], [10.318, 3.465, 10.214], [2.779, 5.827, 8.449], [5.842, 5.8, 6.256], [6.678, 1.872, 8.338], [9.803, 2.257, 8.016], [6.895, 0.259, 6.013], [4.522, 8.911, 9.494], [3.282, 7.956, 9.841], [2.677, 5.85, 12.833], [10.271, 7.116, 8.228], [10.006, 3.238, 6.697], [1.886, 0.178, 12.52], [6.048, 3.586, 12.027], [5.298, 10.439, 6.015], [6.568, 6.07, 12.266], [6.832, 2.308, 11.495], [10.113, 4.796, 7.143], [2.876, 5.554, 6.849], [8.895, 7.682, 8.886], [6.914, 2.161, 9.876], [8.382, 2.392, 11.893], [6.078, 1.059, 12.136], [8.967, 9.087, 11.444], [0.271, 2.32, 12.474], [8.03, 8.326, 7.682], [4.886, 5.845, 10.079], [1.516, 6.285, 6.264], [6.025, 9.061, 13.096], [0.534, 0.809, 11.865], [4.183, 9.732, 8.181], [9.88, 10.208, 12.159], [0.881, 2.665, 6.048], [4.234, 6.1, 6.125], [9.496, 8.704, 9.947], [2.836, 7.046, 13.899], [4.882, 9.791, 10.774], [3.3, 6.344, 9.908], [3.01, 3.944, 6.655], [10.464, 6.344, 6.804], [6.355, 4.455, 5.441], [4.367, 0.51, 7.218], [9.252, 4.834, 12.071], [0.567, 0.974, 10.225], [6.152, 6.459, 9.233], [2.219, 2.569, 6.967], [7.271, 3.165, 5.855], [0.368, 2.278, 9.27], [5.808, 8.014, 9.08], [9.401, 7.14, 5.798], [5.075, 1.674, 8.121], [7.727, 4.642, 19.444], [9.203, 10.116, 23.361], [7.35, 2.076, 20.202], [6.884, 9.47, 16.654], [5.702, 8.652, 21.968], [0.39, 3.414, 18.297], [2.202, 0.875, 21.781], [2.203, 3.401, 21.969], [7.453, 0.91, 23.737], [2.995, 7.172, 15.945], [9.671, 4.922, 17.629], [0.383, 4.711, 19.858], [7.452, 7.534, 22.257], [3.951, 6.16, 23.729], [6.444, 1.543, 17.915], [5.811, 0.834, 19.64], [2.203, 10.118, 23.362], [3.954, 8.968, 23.789], [9.201, 0.87, 21.778], [9.24, 5.989, 19.573], [9.077, 2.338, 18.412], [3.42, 1.956, 13.815], [1.312, 1.49, 17.735], [2.311, 4.16, 18.244], [7.607, 1.133, 16.29], [3.953, 0.91, 23.732], [2.203, 8.651, 21.97], [3.807, 7.524, 19.92], [5.703, 6.127, 21.776], [2.204, 5.747, 19.638], [3.952, 2.285, 22.262], [9.202, 3.396, 21.973], [5.703, 4.869, 23.358], [7.45, 3.72, 23.787], [3.951, 7.536, 22.259], [2.025, 0.89, 19.549], [7.452, 8.968, 23.784], [5.565, 9.475, 14.929], [7.636, 10.047, 19.431], [0.454, 3.717, 23.787], [5.649, 4.003, 18.335], [5.704, 10.119, 23.361], [9.204, 8.647, 21.969], [0.45, 6.158, 23.737], [9.145, 0.85, 19.715], [3.993, 5.002, 19.953], [9.206, 6.12, 21.776], [0.588, 8.369, 18.342], [2.197, 6.124, 21.779], [3.953, 3.719, 23.787], [0.501, 2.108, 20.137], [7.254, 8.362, 18.276], [0.452, 7.53, 22.263], [1.657, 0.944, 15.105], [5.877, 5.619, 19.653], [2.613, 9.485, 19.125], [0.453, 8.967, 23.789], [7.452, 6.161, 23.729], [5.873, 6.968, 18.254], [2.202, 4.868, 23.36], [7.451, 2.283, 22.263], [0.497, 7.254, 20.131], [3.916, 1.594, 19.916], [0.453, 2.282, 22.261], [5.702, 3.402, 21.967], [7.25, 5.979, 16.288], [9.186, 7.624, 18.163], [0.198, 10.101, 19.375], [5.705, 0.876, 21.78], [9.203, 4.867, 23.361], [0.45, 0.908, 23.733], [7.534, 7.179, 20.162], [3.893, 8.643, 18.854], [8.229, 6.201, 11.852], [1.148, 9.146, 16.62], [0.675, 0.333, 16.406], [1.276, 6.062, 15.708], [9.736, 4.862, 14.876], [7.752, 3.242, 16.499], [4.033, 4.996, 12.787], [2.694, 2.491, 15.324], [1.369, 4.962, 13.44], [8.549, 4.792, 16.223], [9.458, 0.505, 16.297], [1.988, 6.918, 17.979], [6.461, 0.74, 14.823], [3.631, 9.826, 14.526], [3.827, 2.66, 16.556], [0.764, 4.891, 14.886], [5.173, 9.445, 19.175], [7.303, 3.184, 18.358], [1.272, 3.587, 15.546], [4.022, 3.991, 17.594], [3.916, 8.433, 17.35]]}, "structure_after_r2SCAN": {"cell_angstrom": [10.5, 10.5, 29.0], "elements": "O Si O O O O O O O O O O O Si Si Si O O Si Si O O O O Si Si O Si Si O Si O Si O O O O Si O Si Si O O O Si O O O O O Si O O O O O O O Si O Si O Si O O Si Si Si Si O O O O Hf O O O Hf O O O Hf O O Hf O O Hf Hf O O Hf O O O O Hf O O O O Hf Hf O Hf O Hf Hf O Hf O O O Hf O O Hf O O Hf O O O Hf Hf O Hf O O O O Hf Hf O O Hf O O O O O Hf O O P Al O Al O O O O Al O Al O O O O O P O Al O Al O", "tags": "1001100011101111001100100000111001101100011111010110100111100001110011001211212221112211222111111221212222212112122211212211211122122112211122211111111111111111111111", "positions_angstrom": [[7.574, 9.79, 11.014], [8.002, 7.991, 6.097], [7.133, 3.147, 7.468], [7.827, 6.569, 9.731], [2.389, 6.033, 11.19], [8.863, 3.274, 5.56], [6.727, 7.056, 5.71], [1.797, 2.548, 8.547], [5.215, 7.493, 15.186], [5.99, 4.917, 14.416], [4.333, 5.597, 16.395], [3.029, 1.208, 6.633], [8.906, 7.766, 12.236], [6.172, 10.041, 11.757], [9.68, 3.38, 11.698], [5.805, 6.022, 15.601], [7.755, 9.486, 5.435], [6.931, 1.698, 5.211], [5.675, 4.957, 12.818], [2.815, 0.657, 13.768], [6.109, 5.636, 7.843], [7.339, 0.576, 7.571], [10.31, 3.489, 10.194], [2.779, 5.827, 8.449], [5.842, 5.8, 6.256], [6.678, 1.872, 8.338], [9.803, 2.257, 8.016], [6.895, 0.259, 6.013], [4.54, 8.915, 9.487], [3.299, 7.966, 9.834], [2.707, 5.918, 12.792], [10.271, 7.116, 8.228], [10.006, 3.238, 6.697], [1.947, 0.287, 12.449], [6.026, 3.638, 11.97], [5.298, 10.439, 6.015], [6.586, 6.121, 12.185], [6.824, 2.354, 11.476], [10.113, 4.796, 7.143], [2.876, 5.554, 6.849], [8.895, 7.682, 8.886], [6.939, 2.181, 9.865], [8.365, 2.452, 11.91], [6.057, 1.103, 12.097], [9.0, 9.133, 11.417], [0.255, 2.361, 12.461], [8.03, 8.326, 7.682], [4.884, 5.848, 10.067], [1.516, 6.285, 6.264], [6.15, 9.106, 13.053], [0.549, 0.859, 11.844], [4.183, 9.732, 8.181], [9.931, 10.226, 12.157], [0.881, 2.665, 6.048], [4.234, 6.1, 6.125], [9.514, 8.716, 9.928], [2.846, 7.15, 13.818], [4.925, 9.79, 10.761], [3.308, 6.354, 9.89], [3.01, 3.944, 6.655], [10.464, 6.344, 6.804], [6.355, 4.455, 5.441], [4.367, 0.51, 7.218], [9.265, 4.889, 12.032], [0.548, 0.999, 10.211], [6.153, 6.458, 9.231], [2.219, 2.569, 6.967], [7.271, 3.165, 5.855], [0.364, 2.297, 9.259], [5.823, 8.013, 9.075], [9.401, 7.14, 5.798], [5.075, 1.674, 8.121], [7.835, 4.736, 19.339], [9.313, 10.214, 23.231], [7.457, 2.181, 20.071], [6.983, 9.582, 16.56], [5.813, 8.751, 21.838], [0.488, 3.521, 18.161], [2.313, 0.974, 21.651], [2.314, 3.499, 21.84], [7.564, 1.008, 23.607], [3.057, 7.282, 15.854], [9.747, 5.032, 17.52], [0.477, 4.81, 19.734], [7.562, 7.632, 22.128], [4.061, 6.258, 23.599], [6.563, 1.628, 17.797], [5.913, 0.938, 19.512], [2.314, 10.216, 23.232], [4.064, 9.066, 23.659], [9.311, 0.968, 21.648], [9.347, 6.085, 19.438], [9.182, 2.447, 18.296], [3.46, 2.129, 13.716], [1.399, 1.576, 17.615], [2.417, 4.25, 18.149], [7.705, 1.235, 16.159], [4.064, 1.008, 23.603], [2.314, 8.749, 21.84], [3.903, 7.65, 19.799], [5.814, 6.225, 21.646], [2.309, 5.843, 19.519], [4.063, 2.383, 22.132], [9.313, 3.494, 21.843], [5.813, 4.967, 23.228], [7.56, 3.818, 23.658], [4.062, 7.634, 22.129], [2.142, 1.004, 19.42], [7.562, 9.066, 23.654], [5.659, 9.571, 14.856], [7.75, 10.145, 19.323], [0.564, 3.815, 23.658], [5.757, 4.084, 18.232], [5.814, 10.217, 23.231], [9.315, 8.745, 21.84], [0.56, 6.256, 23.608], [9.257, 0.954, 19.59], [4.105, 5.118, 19.833], [9.317, 6.218, 21.647], [0.693, 8.481, 18.235], [2.308, 6.222, 21.649], [4.064, 3.817, 23.657], [0.611, 2.21, 20.01], [7.357, 8.467, 18.171], [0.563, 7.629, 22.133], [1.765, 1.048, 15.019], [5.989, 5.716, 19.532], [2.727, 9.607, 18.993], [0.564, 9.065, 23.659], [7.563, 6.259, 23.599], [5.958, 7.082, 18.15], [2.313, 4.966, 23.231], [7.562, 2.381, 22.133], [0.607, 7.352, 20.003], [4.026, 1.709, 19.8], [0.564, 2.38, 22.132], [5.813, 3.5, 21.837], [7.323, 6.097, 16.188], [9.295, 7.743, 18.051], [0.305, 10.205, 19.258], [5.816, 0.974, 21.65], [9.313, 4.966, 23.231], [0.561, 1.006, 23.603], [7.641, 7.275, 20.036], [4.0, 8.754, 18.724], [8.245, 6.253, 11.783], [1.249, 9.236, 16.504], [0.77, 0.424, 16.297], [1.356, 6.134, 15.658], [9.803, 4.97, 14.793], [7.848, 3.344, 16.392], [4.071, 5.086, 12.79], [2.756, 2.6, 15.256], [1.439, 4.997, 13.411], [8.61, 4.902, 16.125], [9.559, 0.599, 16.183], [2.108, 7.034, 17.877], [6.55, 0.832, 14.705], [3.759, 9.988, 14.391], [3.904, 2.73, 16.482], [0.825, 4.971, 14.845], [5.276, 9.556, 19.049], [7.415, 3.268, 18.257], [1.3, 3.664, 15.537], [4.126, 4.075, 17.496], [4.024, 8.565, 17.217]]}, "run_times": ["melt and quench of 2 cells with the learned potential PET-MAD, 64 runs (166 atoms): 2,057 to 5,194 s each on 4 vCPUs (AMD EPYC, Intel Xeon).", "r²SCAN relaxation, 127 runs (166 atoms): 99 to 726 s each on 16 vCPUs (AMD EPYC, Intel Xeon).", "HSE06 single point, 4 runs (166 atoms): 439 to 823 s each on 16 vCPUs (AMD EPYC, Intel Xeon)."]}